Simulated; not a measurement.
{"formula": "Ge2Sb2S5", "space_group": "P-3m1", "property": "surface energy and work function", "of": {"face": "(1 1 -2 1)", "termination": "S, with Ge at 0.13 Å beneath it as cut"}, "method": {"name": "r²SCAN+rVV10 on a slab", "program": "dft", "known_error": "In our r²SCAN tests, work functions were 0.2 eV too low on average and up to 0.7 (37 faces of 16 crystals), and five elements' mean surface energies within 21% of measurement; compounds' are untested."}, "notes": ["The surface stress is rough: in our test on one face of a metal, it went from 0.8 to 1.9 N/m with the mesh and the thickness.", "Layers, chains or molecules can stay where the learned potential left them, with forces under the limit, so the outer atoms' moves are unsure.", "The cut breaks 7.3 Sb–S (2.65 to 2.87 Å) and 3.7 Ge–S (2.48 Å) bonds per nm², for the two new faces together.", "The slab is bare and stoichiometric. A learned potential (PET-OMat) chose its cut and starting positions, from which r²SCAN+rVV10 relaxed it, with its middle held. A reconstruction may have been missed, and no other thickness was tried.", "The values leave out spin–orbit coupling."], "caution": "Some of these results are doubtful; see the notes after them.", "structure": {"cell": {"a": 3.788, "c": 16.532}, "sites": [["Ge", "2c", 0, 0, 0.3415], ["Sb", "2d", "1/3", "2/3", 0.1121], ["S", "1a", 0, 0, 0], ["S", "2d", "1/3", "2/3", 0.4127], ["S", "2d", "1/3", "2/3", 0.7969]], "relaxed_in": "r²SCAN+rVV10", "starting_structure": "a calculated one from the Alexandria database", "slab": {"atoms": 54, "thickness_A": 11.3, "surface_cell": {"a": 6.56, "b": 16.96, "gamma": 78.8}}}, "values": {"surface_energy_J_per_m2": 0.34, "work_function_eV": 4.57, "tensile_surface_stress_averaged_over_directions_N_per_m": 0.4, "outer_atoms_move_out_from_slab_middle_A": {"S": -0.31}}, "ground_state": {"method": "r²SCAN+rVV10", "program": "dft", "energy_above_hull_meV_per_atom": 141, "magnetic_order": "none"}, "notes_on_the_results": {"notes": ["Relaxing forms new Ge–S bonds of 2.47 Å in place of severed ones.", "It moves Ge atoms by up to 2.4 Å, so the values are of a face that has rearranged, and may no longer end as it was cut.", "The slab has a gap of 0.11 eV, at whose middle the Fermi level is taken.", "Another cut of this face gives 0.35 J/m².", "The remaining notes are on the crystal's structure and ground state.", "The ground state's bands, in r²SCAN+rVV10, touch or overlap only slightly, and that functional can close a real gap."]}, "run_times": {"this_property": ["The learned potential PET-OMat, first guess at the structure, which DFT may not use (9 atoms): 10 s on 4 vCPUs (AMD EPYC).", "The learned potential PET-OMat, screening and relaxations of candidate slabs, 3 runs (at most 112 atoms): from 2.5 min (1 face) to 4.4 min (14 faces) on 16 vCPUs, summing to 9.4 min.", "r²SCAN+rVV10 relaxation in a fixed cell, 4 runs (cell with vacuum): from 7 s (9 atoms, 100 k-points, 5 steps) to 5.7 min (108 atoms, 9 k-points, 10 steps) on 16 vCPUs, summing to 12 min.", "r²SCAN+rVV10 single point (9 atoms, 225 k-points, cell with vacuum): 10 s on 4 vCPUs (AMD EPYC).", "r²SCAN+rVV10 single point, 7 runs: from 7 s (9 atoms, 900 k-points) to 4.0 min (108 atoms, 20 k-points, cell with vacuum) on 16 vCPUs, summing to 9.3 min.", "r²SCAN+rVV10 single point with band energies, 2 runs (cell with vacuum): 6 s (9 atoms, 225 k-points, bands at 16 k-points) and 2.3 min (54 atoms, 36 k-points, bands at 17 k-points) on 16 vCPUs (AMD EPYC).", "Together these used 8.8 vCPU-hours.", "These runs were for 4 cuts of its faces together."]}}